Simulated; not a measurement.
{"title": "HF breaking the Si–Si chain bond of (*Si)(*SiH)SiF₂, with H₂O as the proton's relay, on Si(110), with one H on each top Si atom (after 1 HF)", "sort": "cleavage of a chain bond", "process": "chemical etching, by neutral molecules or atoms in a vacuum, with no ions, light or solvent", "equation": "(*Si)(*SiH)SiF₂ + HF(g) + H₂O(g) → (*Si)SiF₃ + *SiH₂ + H₂O(g)", "notation": "A star marks an atom that is bound to the rest of the solid, a dot a dangling bond, and (g) one molecule or atom in the gas.", "surface": "Si(110), with one H on each top Si atom. On the reacting Si atom, F took the place of H. The surface had already been through (*Si)(*SiH)₂SiF + HF(g) → (*Si)(*SiH)SiF₂ + *SiH₂. Each earlier step gave the lowest such product that a search found, whatever its barrier.", "molecules": ["HF, hydrogen fluoride", "H₂O, water"], "series": [{"series": "A molecule breaks one of a surface atom's bonds (the etchant: HF; the surface: Si(110), with one H on each top Si atom; the site: 1; the bond: to *SiH (a chain bond); the atom's end groups: F₂; the atom's bonds to the solid: 2; the earlier steps: 1 × HF)", "what_changes": "the proton's relay", "here": "H₂O"}, {"series": "A molecule breaks one of a surface atom's bonds (the etchant: HF; the proton's relay: H₂O; the surface: Si(110), with one H on each top Si atom; the site: 1; the atom's end groups: F₂; the atom's bonds to the solid: 2; the earlier steps: 1 × HF; the kind of bond: one to the solid)", "what_changes": "the bond", "here": "to *SiH (a chain bond)"}, {"series": "A molecule breaks one of a surface atom's bonds (the etchant: HF; the proton's relay: H₂O; the atom's end groups: F₂; the atom's bonds to the solid: 2; the earlier steps: 1 × HF; the kind of bond: one to the solid)", "what_changes": "the surface and its site, and where an atom has unlike bonds the one that breaks", "here": "Si(110), with one H on each top Si atom; site 1; (*Si)(*SiH)SiF₂; bond to *SiH (a chain bond)"}, {"series": "A molecule breaks one of a surface atom's bonds (the etchant: HF; the proton's relay: H₂O; the surface: Si(110), with one H on each top Si atom; the site: 1; the atom's end groups at first: F; the kind of bond: one to the solid; the earlier steps' gas: HF)", "what_changes": "the number of earlier steps on that atom, and where an atom has unlike bonds the one that breaks", "here": "1, (*Si)(*SiH)SiF₂, bond to *SiH (a chain bond)"}], "method": {"slab": "The slab was cut from the bulk crystal, with 5 atomic layers and an H-capped back. The lowest layer and its H are held. For this record DFT relaxed all but the 24 held atoms of the slab's 86 (Si₆₀H₂₄F₂), in a periodic cell of 11.53 by 10.87 Å at 90° (1.25 nm²) that is 25 Å high. The cell's sides and the held atoms' places were set beforehand, with our DFT code, another plane-wave PAW code.", "dft": "Plane-wave PAW DFT in VASP 6.6.1, with a cutoff of 500 eV, a 2×2 mesh of k-points shifted from Γ by 0.5 and 0.5 of a step, Gaussian smearing of 0.01 eV and a dipole correction. Each gas is one molecule in a box, at the same cutoff. The PAW datasets are VASP's F_GW_new, H_GW, O_GW_new and Si, whose projectors are applied in real space on slabs. Structures were converged on r²SCAN+rVV10's own forces, to 0.03 eV/Å unless a doubt says otherwise, by our optimiser, in which a learned potential only chooses the next point. Each energy is then a single point from a fresh start, with its total moment held at a whole number. Where a closed shell on a slab had orbitals that polarise easily, or a narrow gap, a start with opposed moments was tried too, and a triplet if that won, if the gap was narrow or, in r²SCAN+rVV10, if one atom had filled and empty levels close together. A molecule with a small gap was tried at other total moments. Other methods began from r²SCAN+rVV10's moments, and on a slab kept an open shell's total. The lowest state is given, and that search can miss a lower one. The values in HSE06-D3(BJ), rev-vdW-DF2 and RPBE are such single points on r²SCAN+rVV10's structures, and not those methods' own minima or saddles. RPBE has no dispersion term, so can put a state that dispersion binds, as it does a large adsorbed molecule, far too high. Short launches in RPBE start each run, seed its spins, and print the charges of r²SCAN+rVV10's orbitals, which they then hold still. Their energies and forces, of which VASP can warn, aren't used. HSE06's exact exchange is on VASP's coarser grid (PRECFOCK = Fast), which by an estimate puts about 1% of such cases off by 0.02 to 0.05 eV, or over 10% of a small value.", "search": "Paths were searched with the potential PET-MAD (PET-MAD-S 1.6, learned from r²SCAN without spin), with D3(BJ) added. From 1 choice of reacting atoms it relaxed 172 poses with the bonds half made, tried to climb from 23 of them to saddles, and drove the bonds from 16 other starts, and found 12 paths, repeats included. 6 of the lowest paths were then tried in DFT. The record gives one that runs downhill from the gas if there is one, and otherwise the lowest, preferring those without side reactions. Each saddle has a negative curvature in DFT, and was followed down on both sides. A lower path, or another reaction altogether, may exist. Any barrier between the gas and the path's start wasn't searched for in DFT. Beside those counts, a second search from 36 new starts, with another learned potential, offered DFT two further paths. The lowest product was also sought by a second search, from new starts.", "clusters": "A value “on a cluster” is the slab's in HSE06-D3(BJ), plus the named method's less HSE06-D3(BJ)'s on H17F3OSi6, which is cut from each structure around the reacting atoms, with H on its 10 cut bonds. A gas is its own cluster. Those runs are PySCF's, all-electron and scalar-relativistic (X2C), with density fitting and no counterpoise correction. The functionals are in x2c-TZVPPall with added diffuse functions, and the VV10 and rVV10 terms are evaluated on densities that were converged without them. CCSD(T) is on restricted Hartree–Fock orbitals in x2c-TZVPPall, with a frozen core, and without the empty natural orbitals that MP2 and HSE06 hardly fill. MP2 adds those orbitals and the step to x2c-QZVPPall with diffuse functions, without extrapolating. Whatever the cluster leaves out, such as most of a molecule's binding by dispersion, stays the hybrid's. As a test of the cut, the change from r²SCAN+rVV10 to HSE06-D3(BJ) in the barrier differs by 0.02 eV between cluster and slab, or 2% of that value. In six steps of deposition, ωB97M-V's values on a cluster lay a mean 0.07 eV (6%) from its values on the whole slab in our DFT code, mostly binding more, and 0.19 eV (25%) for one adsorption.", "zero_point_terms": "They are harmonic, from the vibrations of 14 atoms at and around the reacting bonds, with all the others held. DFT's are from central differences of 0.03 Å, which soften the turning of an X–H, so that a free H₂'s or HF's reads up to about 200i cm⁻¹. "}, "known_errors": ["Where 17 saddles from the same search were set against experiments, mostly for small molecules on silicon and metals, r²SCAN+rVV10's energy from the gas was off by 0.38 eV on average (70% of their mean size), and too low in 16. Against seven measured activation energies of eliminations from silanes, halodisilanes and germanes in the gas, r²SCAN+rVV10 with zero-point terms was off by 0.18 eV on average (8%), and missed our mark on the changes between like reactions (0.28 eV off, or about 100% of their mean size). On those molecules ωB97M-V (7%) and CCSD(T) (5%) met our marks. The highest step of one atom's removal didn't predict the measured activation energies of eight whole etches of Si and SiO₂, and missed our mark. Three of those, all by halogens or their atoms, had a stage for which no path to a stable product was found, and the other five were off by 0.8 eV on average (about 80%). These checks, and any counts of repeated searches, are from calculations in our DFT code, another code. The quickest 26 of 28 steps that were searched afresh in both codes had the same sort of outcome, though in one a search found only a part of the path. Their r²SCAN+rVV10 barriers and other energies differed by a mean 0.018 eV (under 2%), and by at most 0.05 eV but for two reaction energies (0.13 and 0.28 eV), whose searches probably found different products. The other 2 weren't compared.", "In a random 44 steps with a whole barrier, a harder search from another seed moved that by a mean 0.04 eV (3%), and lowered no highest saddle by over 0.05 eV, but in two it found only a barrier 0.3 or 0.5 eV (5 or 48%) higher. Of eight with a partial or stray path, it lowered one by 1.05 eV (75% of those barriers' mean). Of 11 with no barrier, it gave a saddle in one. ", "Energies are electronic ones, extrapolated to no smearing, with no zero-point, thermal or entropy terms and no spin–orbit coupling. They hold for this slab and coverage, and the slab's size wasn't varied for this case.", "A surface that earlier steps prepared may not be in its lowest form. ", "An earlier step can leave the site far uphill, by up to 4 eV on diamond and SiC and about 1 eV on H-ended (110) faces of Si and Ge. The next step can relieve that strain, which may then be half or more of its reaction energy."], "doubts": ["Some of these results are doubtful; see the notes after them."], "reacting_bonds": {"mechanism_searched": "The reacting Si atom gains F, and the Si atom from which it parts gains H. The proton goes by way of H₂O, which takes it and gives up one of its own.", "site_and_mechanism": "by a relay", "bonds_to_form": ["Si49–F87", "O89–H88", "Si58–H90"], "bonds_to_break": ["F87–H88", "O89–H90", "Si49–Si58"]}, "outcome": "One saddle was found on the path.", "values": [{"quantity": "barrier", "definition": "The energy of the saddle less that of the adsorbed complex. The path itself starts 0.06 eV above the latter, and no barrier between those two was calculated.", "eV": {"r²SCAN+rVV10": 1.22, "CCSD(T) on a cluster": 1.68, "HSE06-D3(BJ)": 1.5, "rev-vdW-DF2": 1.27, "RPBE": 1.71, "ωB97M-V on a cluster": 1.58}, "agreement": "The slab's 3 methods with dispersion span 0.28 eV, or 23% of r²SCAN+rVV10's value.", "zero_point_term_to_add_eV": {"r²SCAN+rVV10": -0.11}}, {"quantity": "saddle's energy from the gas", "definition": "The energy of the saddle less that of the reactants apart. It's negative where the saddle lies below the gas's level.", "eV": {"r²SCAN+rVV10": 0.38, "CCSD(T) on a cluster": 1.0, "HSE06-D3(BJ)": 0.74, "rev-vdW-DF2": 0.49, "RPBE": 1.33, "ωB97M-V on a cluster": 0.84}, "agreement": "The slab's 3 methods with dispersion agree on the sign, and span 0.36 eV, or 95% of r²SCAN+rVV10's value. RPBE, without dispersion, has the same sign as r²SCAN+rVV10.", "zero_point_term_to_add_eV": {"r²SCAN+rVV10": 0.05}}, {"quantity": "reverse barrier", "definition": "The energy of the saddle less that of the path's end.", "eV": {"r²SCAN+rVV10": 1.39, "CCSD(T) on a cluster": 1.85, "HSE06-D3(BJ)": 1.52, "rev-vdW-DF2": 1.29, "RPBE": 1.5, "ωB97M-V on a cluster": 1.75}, "agreement": "The slab's 3 methods with dispersion span 0.23 eV, or 17% of r²SCAN+rVV10's value.", "zero_point_term_to_add_eV": {"r²SCAN+rVV10": -0.06}}, {"quantity": "adsorption energy", "definition": "The energy of the adsorbed complex less that of the reactants apart. It's negative where the gas binds, before it reacts. Only places near the reacting sites were searched.", "eV": {"r²SCAN+rVV10": -0.84, "CCSD(T) on a cluster": -0.68, "HSE06-D3(BJ)": -0.76, "rev-vdW-DF2": -0.78, "RPBE": -0.38, "ωB97M-V on a cluster": -0.74}, "agreement": "The slab's 3 methods with dispersion agree on the sign, and span 0.08 eV, or 10% of r²SCAN+rVV10's value. RPBE, without dispersion, has the same sign as r²SCAN+rVV10.", "zero_point_term_to_add_eV": {"r²SCAN+rVV10": 0.16}}, {"quantity": "reaction energy", "definition": "The energy of the products apart less that of the reactants apart. It's negative where the step releases energy. The surface after was relaxed from this path's end, and may not be in its lowest form.", "eV": {"r²SCAN+rVV10": -0.77, "CCSD(T) on a cluster": -0.64, "HSE06-D3(BJ)": -0.55, "rev-vdW-DF2": -0.57, "RPBE": -0.11, "ωB97M-V on a cluster": -0.7}, "agreement": "The slab's 3 methods with dispersion agree on the sign, and span 0.22 eV, or 29% of r²SCAN+rVV10's value. RPBE, without dispersion, has the same sign as r²SCAN+rVV10.", "zero_point_term_to_add_eV": {"r²SCAN+rVV10": 0.06}}, {"quantity": "reaction energy to the lowest product found", "definition": "The same equation's energy, to the lowest product of a separate search over sites and conformers, which a learned potential proposed and DFT relaxed. No path to that product was calculated. This case's series take this value. Its route or site: by a relay. In it Si49 is bonded to F85, F84, F87 and Si46; Si58 is bonded to H90, H81, Si40 and Si51; F87 is bonded to Si49; H90 is bonded to Si58.", "eV": {"r²SCAN+rVV10": -0.92, "HSE06-D3(BJ)": -0.7, "rev-vdW-DF2": -0.71, "RPBE": -0.17}, "agreement": "The slab's 3 methods with dispersion agree on the sign, and span 0.22 eV, or 24% of r²SCAN+rVV10's value. RPBE, without dispersion, has the same sign as r²SCAN+rVV10."}, {"quantity": "reaction energy before anything leaves", "definition": "The energy of the path's end less that of the reactants apart.", "eV": {"r²SCAN+rVV10": -1.01, "CCSD(T) on a cluster": -0.84, "HSE06-D3(BJ)": -0.78, "rev-vdW-DF2": -0.8, "RPBE": -0.17, "ωB97M-V on a cluster": -0.91}, "agreement": "The slab's 3 methods with dispersion agree on the sign, and span 0.23 eV, or 23% of r²SCAN+rVV10's value. RPBE, without dispersion, has the same sign as r²SCAN+rVV10.", "zero_point_term_to_add_eV": {"r²SCAN+rVV10": 0.11}}, {"quantity": "desorption energy of what leaves", "definition": "The energy of the products apart less that of the path's end. It includes the surface's relaxation afterwards, and no barrier to it was searched for.", "eV": {"r²SCAN+rVV10": 0.24, "CCSD(T) on a cluster": 0.21, "HSE06-D3(BJ)": 0.23, "rev-vdW-DF2": 0.22, "RPBE": 0.06, "ωB97M-V on a cluster": 0.21}, "agreement": "The slab's 3 methods with dispersion agree on the sign, and span 0.02 eV, or 8% of r²SCAN+rVV10's value. RPBE, without dispersion, has the same sign as r²SCAN+rVV10.", "zero_point_term_to_add_eV": {"r²SCAN+rVV10": -0.06}}], "rate_constants": {"about": "log₁₀ of rates in s⁻¹ over one saddle at one site, by harmonic transition-state theory. Each takes its method's energies, and r²SCAN+rVV10's quantum vibrations of the atoms that the zero-point terms cover, with those under 50 cm⁻¹ raised to that. The spread is that of the methods with dispersion. It isn't the whole error, since tunnelling, other paths, anharmonic motion and the other atoms' entropy are left out. None is given where a barrier is too low for the theory, or from a molecule that the method binds by under 3kT. They haven't been checked against measurements, and aren't rates of growth or etching.", "tables": [{"of": "From the adsorbed complex over the saddle. The molecule can desorb instead, so this doesn't rank gases by how readily they react.", "rates": [{"celsius": 25, "log10_per_second": {"r²SCAN+rVV10": -7.5, "CCSD(T) on a cluster": -15.4, "HSE06-D3(BJ)": -12.4, "rev-vdW-DF2": -8.5, "RPBE": -15.8, "ωB97M-V on a cluster": -13.6}, "spread_in_decades": 7.9}, {"celsius": 250, "log10_per_second": {"r²SCAN+rVV10": 0.3, "CCSD(T) on a cluster": -4.2, "HSE06-D3(BJ)": -2.4, "rev-vdW-DF2": -0.2, "RPBE": -4.4, "ωB97M-V on a cluster": -3.2}, "spread_in_decades": 4.5}, {"celsius": 600, "log10_per_second": {"r²SCAN+rVV10": 4.5, "CCSD(T) on a cluster": 1.8, "HSE06-D3(BJ)": 2.8, "rev-vdW-DF2": 4.1, "RPBE": null, "ωB97M-V on a cluster": 2.4}, "spread_in_decades": 2.7}]}, {"of": "Backwards from the path's end over the saddle. The molecule can desorb instead, so this doesn't rank gases by how readily they react.", "rates": [{"celsius": 25, "log10_per_second": {"r²SCAN+rVV10": -11.0, "CCSD(T) on a cluster": -18.7, "HSE06-D3(BJ)": -13.2, "rev-vdW-DF2": -9.3, "RPBE": null, "ωB97M-V on a cluster": -17.1}, "spread_in_decades": 9.4}, {"celsius": 250, "log10_per_second": {"r²SCAN+rVV10": -1.5, "CCSD(T) on a cluster": -5.9, "HSE06-D3(BJ)": -2.8, "rev-vdW-DF2": -0.5, "RPBE": null, "ωB97M-V on a cluster": -4.9}, "spread_in_decades": 5.4}]}]}, "states": {"about": "All of these are r²SCAN+rVV10's, unless a key names another method. An atom's number is its place in the cell, and a bonded neighbour is any atom within about 1.3 times the sum of the covalent radii, which at a saddle can be a mere contact. Energies count from the surface before the step, with any arriving gas far away. An imaginary wavenumber is from DFT's curvature along a direction that the optimiser's model gave, so its size is roughly a lower limit. Stiff vibrations are the harmonic ones above 1300 cm⁻¹, of the atoms around the reacting bonds alone. A slab's gap and edges are those of the whole thin slab at its k-points, surface states and underside included, so they aren't the material's own. Those points omit Γ, so they can overstate even the slab's gap, and serve only to compare states. Where a molecule has no bound empty level, its LUMO is a state of its box. The dipole is the whole cell's, and is positive where its positive end is on top. Bader's charges are left out where their basins were doubtful, and on a slab with covalent bonds between like atoms, where their signs can mislead. Hirshfeld's are on another scale, and are usually several times smaller. ", "in_order": [{"state": "the surface before the step", "is": "a minimum", "lengths_Å": {"Si49–Si58": 2.35}, "stiff_vibrations_per_cm": [2155, 2170], "bonded_neighbours_Å": {"Si49": "F85 1.62, F84 1.62, Si58 2.35, Si46 2.38", "Si58": "H81 1.49, Si51 2.35, Si49 2.35, Si40 2.36"}, "hirshfeld_charges_e": {"Si49": 0.3, "Si58": 0.07}, "gap_eV": {"r²SCAN+rVV10": 2.05, "HSE06-D3(BJ)": 2.49}, "band_edges_from_the_vacuum_eV": {"r²SCAN+rVV10": {"highest_filled": -5.5, "lowest_empty": -3.45}, "HSE06-D3(BJ)": {"highest_filled": -5.75, "lowest_empty": -3.26}}, "dipole_e_Å": -0.15}, {"state": "the first arriving gas", "is": "a molecule of HF", "lengths_Å": {"F87–H88": 0.92}, "stiff_vibrations_per_cm": [4055], "bonded_neighbours_Å": {"F87": "H88 0.92", "H88": "F87 0.92"}, "hirshfeld_charges_e": {"F87": -0.22, "H88": 0.22}, "homo_lumo_gap_eV": {"r²SCAN+rVV10": 9.72, "HSE06-D3(BJ)": 10.73}}, {"state": "the second arriving gas", "is": "a molecule of H₂O", "lengths_Å": {"O89–H90": 0.96}, "stiff_vibrations_per_cm": [1629, 3778, 3882], "bonded_neighbours_Å": {"O89": "H90 0.96, H91 0.96", "H90": "O89 0.96"}, "hirshfeld_charges_e": {"O89": -0.31, "H90": 0.15}, "homo_lumo_gap_eV": {"r²SCAN+rVV10": 7.19, "HSE06-D3(BJ)": 7.95}}, {"state": "the adsorbed complex", "is": "a minimum off the path, the lowest that was found with the gas whole, which may lie at another site", "energy_eV": -0.84, "lengths_Å": {"O89–H88": 1.59, "F87–H88": 0.96, "O89–H90": 0.97, "H90–F84": 1.86, "F87–Si51": 3.21}, "stiff_vibrations_per_cm": [1640, 2178, 2189, 3236, 3661, 3825], "bonded_neighbours_Å": {"Si51": "H74 1.49, Si60 2.33, Si58 2.35, Si48 2.36", "F84": "Si49 1.64", "F87": "H88 0.96", "H88": "F87 0.96", "O89": "H91 0.96, H90 0.97", "H90": "O89 0.97"}, "hirshfeld_charges_e": {"Si51": 0.07, "F84": -0.15, "F87": -0.24, "H88": 0.12, "O89": -0.22, "H90": 0.13}, "gap_eV": {"r²SCAN+rVV10": 2.05, "HSE06-D3(BJ)": 2.49}, "dipole_e_Å": -0.23}, {"state": "the path's start", "is": "a minimum", "energy_eV": -0.77, "lengths_Å": {"Si49–F87": 3.74, "O89–H88": 1.6, "Si58–H90": 4.0, "F87–H88": 0.96, "O89–H90": 0.96, "Si49–Si58": 2.35}}, {"state": "the saddle", "is": "a saddle", "energy_eV": 0.38, "lengths_Å": {"Si49–F87": 1.66, "O89–H88": 0.98, "Si58–H90": 1.79, "F87–H88": 1.7, "O89–H90": 1.24, "Si49–Si58": 2.89}, "angles_deg": {"H88–F87–Si49": 134, "Si58–Si49–F87": 91, "F87–H88–O89": 130, "H90–O89–H88": 96, "O89–H90–Si58": 164, "Si49–Si58–H90": 68}, "imaginary_wavenumber_per_cm": 867, "stiff_vibrations_per_cm": [1399, 1538, 2028, 2167, 3407, 3528], "bonded_neighbours_Å": {"Si49": "F84 1.61, F85 1.62, F87 1.66, H86 1.82, Si46 2.52, Si58 2.89", "Si58": "H81 1.52, H90 1.79, Si51 2.33, Si40 2.34, Si49 2.89", "F87": "Si49 1.66", "H88": "O89 0.98", "O89": "H88 0.98, H91 0.98, H90 1.24", "H90": "O89 1.24, Si58 1.79"}, "hirshfeld_charges_e": {"Si49": 0.37, "Si58": 0.0, "F87": -0.18, "H88": 0.16, "O89": -0.12, "H90": 0.06}, "gap_eV": {"r²SCAN+rVV10": 1.85, "HSE06-D3(BJ)": 2.29}, "dipole_e_Å": 0.04}, {"state": "the path's end", "is": "a minimum", "energy_eV": -1.01, "lengths_Å": {"Si49–F87": 1.63, "O89–H88": 0.97, "Si58–H90": 1.5, "F87–H88": 1.95, "O89–H90": 4.35, "Si49–Si58": 3.13}, "stiff_vibrations_per_cm": [1638, 2106, 2182, 2210, 3745, 3863], "bonded_neighbours_Å": {"Si49": "F85 1.60, F84 1.60, F87 1.63, H86 1.83, H90 1.83, Si46 2.46", "Si58": "H81 1.48, H90 1.50, Si51 2.31, Si40 2.32", "F87": "Si49 1.63", "H88": "O89 0.97", "O89": "H91 0.96, H88 0.97", "H90": "Si58 1.50, Si49 1.83"}, "hirshfeld_charges_e": {"Si49": 0.4, "Si58": 0.15, "F87": -0.17, "H88": 0.12, "O89": -0.3, "H90": -0.09}, "gap_eV": {"r²SCAN+rVV10": 1.99, "HSE06-D3(BJ)": 2.43}, "dipole_e_Å": -0.11, "other_bonds_since_the_reactants": "Si49–H90 formed"}, {"state": "the surface after the step", "is": "a minimum", "lengths_Å": {"Si49–F87": 1.62, "Si58–H90": 1.5, "Si49–Si58": 3.13}, "stiff_vibrations_per_cm": [2113, 2182, 2215], "bonded_neighbours_Å": {"Si49": "F85 1.60, F84 1.60, F87 1.62, H86 1.85, H90 1.85, Si46 2.46", "Si58": "H81 1.48, H90 1.50, Si51 2.31, Si40 2.31", "F87": "Si49 1.62", "H90": "Si58 1.50, Si49 1.85"}, "hirshfeld_charges_e": {"Si49": 0.4, "Si58": 0.15, "F87": -0.19, "H90": -0.09}, "gap_eV": {"r²SCAN+rVV10": 2.01, "HSE06-D3(BJ)": 2.45}, "band_edges_from_the_vacuum_eV": {"r²SCAN+rVV10": {"highest_filled": -5.65, "lowest_empty": -3.65}, "HSE06-D3(BJ)": {"highest_filled": -5.9, "lowest_empty": -3.46}}, "dipole_e_Å": -0.25, "other_bonds_since_the_reactants": "Si49–H90 formed"}, {"state": "the leaving gas", "is": "a molecule of H₂O", "lengths_Å": {"O89–H88": 0.96}, "stiff_vibrations_per_cm": [1629, 3780, 3883], "bonded_neighbours_Å": {"H88": "O89 0.96", "O89": "H91 0.96, H88 0.96"}, "hirshfeld_charges_e": {"H88": 0.15, "O89": -0.31}, "homo_lumo_gap_eV": {"r²SCAN+rVV10": 7.2, "HSE06-D3(BJ)": 7.96}}]}, "structures": {"about": "Positions in Å of the reacting groups and the atoms that hold them, with the vacuum along +z. The minima and saddles are r²SCAN+rVV10's. The slab is periodic in its plane, so two bonded atoms may be printed a cell apart.", "the path's start": "Si40 7.65 6.75 12.97; Si46 5.81 2.65 13.04; Si49 6.21 3.70 15.14; Si51 9.68 4.13 14.92; Si58 7.76 5.47 14.95; H81 7.72 6.43 16.08; F84 7.13 2.62 15.91; F85 5.03 3.70 16.27; H86 5.01 4.97 14.35; F87 8.38 4.72 18.00; H88 7.47 4.91 18.24; O89 5.92 5.18 18.50; H90 5.65 6.08 18.29; H91 5.41 4.62 17.89", "the saddle": "Si40 7.67 6.76 12.94; Si46 5.84 2.78 13.14; Si49 5.83 3.60 15.53; Si51 9.63 4.04 14.85; Si58 7.86 5.56 14.94; H81 8.63 6.62 15.71; F84 7.02 2.71 16.12; F85 4.52 2.65 15.72; H86 4.94 5.01 14.80; F87 5.47 4.37 16.95; H88 5.67 5.97 17.51; O89 6.38 6.62 17.33; H90 6.84 6.04 16.33; H91 5.98 7.44 16.96", "the path's end": "Si40 7.74 6.88 12.85; Si46 5.77 2.67 13.14; Si49 5.76 3.49 15.45; Si51 9.67 4.10 14.86; Si58 7.94 5.64 14.80; H81 7.78 6.44 16.04; F84 7.05 2.68 15.98; F85 4.49 2.67 15.98; H86 4.81 4.80 14.60; F87 5.76 4.60 16.65; H88 5.66 6.20 17.76; O89 5.60 7.08 18.15; H90 6.71 4.81 14.60; H91 5.47 6.92 19.09"}, "notes_on_the_results": {"doubts": ["Another proposed path, which might be lower, came to nothing in DFT. It reacted in another way first."]}, "run_times": ["search for the lowest product with the learned potential PET-MAD and D3(BJ), 3 runs (86 to 91 atoms): 214 to 361 s each on 16 vCPUs (AMD EPYC).", "relaxations with the learned potential PET-MAD and D3(BJ) (86 atoms): 125 s on 8 vCPUs (AMD EPYC).", "search for the step's paths with the learned potential PET-MAD and D3(BJ) (91 atoms): 4,338 s on 16 vCPUs (AMD EPYC).", "starts for a second search with the learned potential PET-MAD and D3(BJ) (91 atoms): 263 s on 8 vCPUs (AMD EPYC).", "searches for saddles and their ends with a learned potential, and not DFT (91 atoms): 172 s on one shared H100.", "single points on a second search's paths with the learned potential PET-MAD and D3(BJ) (91 atoms): 277 s on 4 vCPUs (AMD EPYC).", "first guesses at the step's saddles with the learned potential PET-MAD and D3(BJ) (88 atoms): 208 s on 16 vCPUs (AMD EPYC).", "relaxations with a learned potential, and not DFT (88 atoms): 48 s on one shared H100.", "checks of the proposed structures with the learned potential PET-MAD and D3(BJ) (88 atoms): 25 s on 8 vCPUs (AMD EPYC).", "single points of a molecule or a capped cluster in HSE06-D3(BJ), ωB97M-V, r²SCAN+rVV10, in a triple-zeta basis, in PySCF, 8 runs (2 to 27 atoms): 9 to 332 s each on 8 vCPUs (AMD EPYC, Intel Xeon).", "CCSD(T) of a molecule or a capped cluster in a triple-zeta basis, with MP2 in a quadruple-zeta one, in PySCF, 5 runs (22 to 27 atoms): 997 to 2,480 s each on 16 vCPUs (AMD EPYC, Intel Xeon).", "CCSD(T) of a molecule or a capped cluster in a triple-zeta basis, with MP2 in a quadruple-zeta one, in PySCF, 3 runs (2 to 3 atoms): 6 to 10 s each on 8 vCPUs (AMD EPYC)."]}